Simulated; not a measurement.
{"formula": "Ba3NdIrO6", "space_group": "R-3c", "property": "band gap", "method": {"name": "HSE06, without phonons or spin–orbit coupling, but for the values that name the coupling", "program": "our DFT code", "known_error": "We have no test on such crystals, and in our tests on nine compounds of Pd, Pt or Ir without moments, none an oxide, fluoride or chloride, HSE06 missed the measured gap by 0.3 eV on average, either way."}, "notes": ["If this gap lies between the filled and the empty d levels of Ir, excitations within that shell can absorb light far below it.", "Real 4f levels can lie within the gap, and absorb light below it.", "Coordinates of k are in the reciprocal axes of the conventional cell.", "The remaining notes are on the crystal's structure and ground state.", "Nd is calculated as trivalent, with its 4f electrons held in the core, so their moment and levels are left out. Its PAW file is pslibrary's, regenerated with an added f projector that was set by agreement with VASP.", "The ground state's values with spin–orbit coupling are our DFT code's without it, plus the changes that VASP finds in r²SCAN, since our DFT code can't add it with our PAW files that hold 4f electrons in the core."], "caution": "The crystal's structure or ground state is in some doubt; see the notes after the results.", "values": {"band_gap_eV": 3.05, "gap_type": "indirect", "valence_top_at": "zone-boundary point k = (0.5, 0.5, 0)", "conduction_bottom_at": "Γ", "least_direct_gap_eV": 3.1, "least_direct_gap_at": "Γ", "band_gap_with_spin_orbit_eV": 2.91, "least_direct_gap_with_spin_orbit_eV": 2.92}, "structure": {"cell": {"a": 10.344, "c": 11.851}, "sites": [["Ba", "18e", 0.3677, 0, 0.25], ["Nd", "6a", 0, 0, 0.25], ["Ir", "6b", 0, 0, 0], ["O", "36f", 0.0188, 0.1721, 0.3909]], "relaxed_in": "r²SCAN", "starting_structure": "a guess, made by putting other elements into another crystal's structure, and relaxing or resizing it with learned potentials"}, "ground_state": {"method": "r²SCAN", "program": "our DFT code", "energy_above_hull_meV_per_atom": 0, "band_gap_eV": 2.02, "band_gap_with_spin_orbit_eV": 1.88, "magnetic_order_without_4f_moments": "none"}, "notes_on_the_results": {"notes": ["The gap with spin–orbit coupling is HSE06's, less the 0.14 eV that the coupling takes from the gap in VASP's r²SCAN on this structure. That is only an estimate, and may be too wide, since VASP's band edges weren't searched for. The least direct gap with it is estimated in the same way. The coupling can't be added in our DFT code, since our PAW files with 4f electrons in the core are only scalar-relativistic.", "The remaining notes are on the crystal's structure and ground state.", "The ground state's band edges weren't searched for again with spin–orbit coupling, so its gap with that may be too wide."]}, "run_times": {"this_property": ["Our DFT code, HSE06 single point with band energies (22 atoms, 32 k-points, bands at 3 k-points): 3.0 min on 16 vCPUs (Intel Xeon)."]}}